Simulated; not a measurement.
{"formula": "FeCo7Rh2", "space_group": "P-1", "property": "plasma frequency and Fermi velocity", "method": {"name": "r²SCAN", "program": "The DFT code and BoltzTraP2 26.3.1", "known_error": "In our tests on 28 metals, its plasma frequencies missed the measured ones by 13% in the median and were mostly too high, most of all in the magnets Fe and FeSn, at 1.7 and 2.6 times the measured."}, "notes": ["BoltzTraP2 interpolated the bands from 7106 irreducible k-points. The sums over the Fermi surface are at 300 K, without spin–orbit coupling. The plasma frequency is Drude's, unscreened. All electrons are taken to have one mean free path λ, which isn't calculated. Correlations that make electrons heavier are left out.", "These are the figures of the magnetic order that is given, and can change much with that order.", "The remaining notes are on the crystal's structure and ground state.", "r²SCAN puts the magnetic metals Cr, Fe and Co too low in energy beside many of their compounds, so one that has been made can seem unstable, most of all where that element is among its competing phases.", "r²SCAN can give a metal moments that are too large, or that the real one lacks, and can choose the wrong order."], "caution": "The crystal's structure or ground state is in some doubt; see the notes after the results.", "structure": {"cell": {"a": 4.409, "b": 4.42, "c": 6.766, "alpha": 102.51, "beta": 109, "gamma": 99.59}, "sites": [["Fe", "1a", 0, 0, 0], ["Co", "1g", 0, 0.5, 0.5], ["Co", "2i", 0.1999, 0.5943, 0.2011], ["Co", "2i", 0.3969, 0.6944, 0.8987], ["Co", "2i", 0.4039, 0.2082, 0.4015], ["Rh", "2i", 0.2085, 0.102, 0.7044]], "relaxed_in": "r²SCAN", "starting_structure": "a calculated one from the Alexandria database"}, "values": {"plasma_frequency_eV": 5.33, "rms_fermi_velocity_1e5_m_per_s": 4.22, "resistivity_times_mean_free_path_1e-16_ohm_m2": 9.54, "lowest_plasma_frequency_eV": 5.14, "highest_plasma_frequency_eV": 5.67, "resistivity_times_mean_free_path_along_best_axis_1e-16_ohm_m2": 8.84, "resistivity_times_mean_free_path_along_worst_axis_1e-16_ohm_m2": 10.8, "spin_polarisation_of_current_percent": 57}, "ground_state": {"method": "r²SCAN", "program": "dft", "energy_above_hull_meV_per_atom": 60, "magnetic_order": "ferromagnetic"}, "notes_on_the_results": {"notes": ["The plasma frequency is 5.67 eV at 7° from b, 5.17 at 3° from the normal to the bc plane and 5.14 at 7° from c, with a root mean square of 5.33.", "The resistivity times λ is 8.84 × 10⁻¹⁶ Ω m² at 6° from the normal to the ac plane, 9.22 at 9° from [101] and 10.8 at 12° from a, with a harmonic mean of 9.54.", "The mean plasma frequency is 4.72 eV for the majority spin and 2.47 eV for the minority spin, which add in squares. In these sums the two spins have 0.16 and 0.56 states per eV and atom, with root-mean-square velocities of 8.05 and 2.21 × 10⁵ m/s. With one relaxation time, the current's spin polarisation is 57%, in favour of the majority spin.", "The remaining notes are on the crystal's structure and ground state.", "The ground state leaves out spin–orbit coupling, which is strong on Rh, and can change or remove the moments, and with them the order and any gap."]}, "run_times": {"this_property": ["r²SCAN single point with band energies, 34 runs (10 atoms, 847 k-points, spin-polarised): from 42 s (bands at 356 k-points) to 95 s (bands at 355 k-points) on 16 vCPUs, summing to 37 min.", "BoltzTraP2, band interpolation and Boltzmann transport, 3 runs (10 atoms, 17 bands): from 38 s (338 irreducible k-points) to 64 s (2,576 irreducible k-points) on 4 vCPUs (Intel Xeon), summing to 2.4 min.", "BoltzTraP2, band interpolation and Boltzmann transport (10 atoms, 17 bands, 7,106 irreducible k-points): 2.7 min on 32 vCPUs (AMD EPYC).", "Together these used 11 vCPU-hours."]}}